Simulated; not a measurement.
{"formula": "La2SiO4(CN2)", "space_group": "P-1", "property": "band gap under pressure", "method": {"name": "r²SCAN, from cells of slightly less and more volume with the shape and atoms relaxed, at 0 K", "program": "dft", "known_error": "In our tests of r²SCAN on nine mostly stiff crystals without moments, the gap's dE/d ln V was on average 1.0 eV from the measured one and its dE/dP 7 meV per GPa, though a soft crystal's error per GPa can be many times that."}, "notes": ["The remaining notes are on the crystal's structure and ground state.", "The gap in r²SCAN is typically 20 to 30% too narrow, by our tests."], "structure": {"cell": {"a": 6.55, "b": 6.817, "c": 6.833, "alpha": 86.99, "beta": 73.47, "gamma": 74.4}, "sites": [["La", "2i", 0.0471, 0.1785, 0.2148], ["La", "2i", 0.4376, 0.2658, 0.6721], ["Si", "2i", 0.4545, 0.7999, 0.8133], ["C", "2i", 0.0618, 0.6799, 0.3047], ["O", "2i", 0.2251, 0.9816, 0.8882], ["O", "2i", 0.3687, 0.1101, 0.3669], ["O", "2i", 0.3856, 0.6348, 0.697], ["O", "2i", 0.4158, 0.2734, 0.0182], ["N", "2i", 0.0228, 0.4325, 0.7601], ["N", "2i", 0.1382, 0.7988, 0.373]], "relaxed_in": "r²SCAN", "starting_structure": "a calculated one from the Open Quantum Materials Database"}, "values": {"gap_slope_with_pressure_meV_per_GPa": 21.3, "gap_slope_with_log_volume_eV": -1.71, "least_direct_gap_slope_with_log_volume_eV": -1.72, "hydrostatic_bulk_modulus_GPa": 80.3}, "ground_state": {"method": "r²SCAN", "program": "dft", "energy_above_hull_meV_per_atom": 0, "band_gap_eV": 4.12, "magnetic_order": "none"}, "notes_on_the_results": {"notes": ["With 2% less and more volume (steps of 0.02 in ln V), and the shape and atoms relaxed, the pressure changes by +1.59 and −1.62 GPa, which is a bulk modulus of 80.3 GPa. Each 1% of volume changes a by 0.25%, b by 0.37% and c by 0.33%, and the angles too.", "The r²SCAN gap changes by +33 meV when squeezed and by −35 meV when stretched, so dE/d ln V is −1.71 eV and dE/dP is 21.3 meV per GPa.", "The gap stays direct, so the least direct gap has nearly the same slope."]}, "run_times": {"this_property": ["r²SCAN relaxation in a fixed cell, 11 runs (20 atoms, 150 k-points): from 7 s (1 step) to 81 s (6 steps) on 16 vCPUs, summing to 7.1 min.", "r²SCAN single point with band energies, 3 runs (20 atoms, 36 k-points): from 9 s (bands at 70 k-points) to 12 s (bands at 84 k-points) on 16 vCPUs (Intel Xeon), summing to 32 s.", "Together these used 2.0 vCPU-hours."]}}